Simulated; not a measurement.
{"material": "amorphous SiO₂/largely crystalline HfO₂ with an oxide layer of 75% Sr and 25% Ca", "family": "dipole layers between amorphous silica and largely crystalline hafnia", "design": {"dopant": "Sr", "codopant": "Ca", "share": 25}, "added_cations_1e14_per_cm2": {"Ca": 1.81, "Sr": 5.44}, "method": "Learned potentials made this structure. NEP89 quenched the two films, and PET-MAD relaxed them, and then, with every mass set to 25 u, melted the middle of the stack at 5000 K, held it at 3200 K for 4.5 ps, cooled it to 1400 K in 9 ps and then to 100 K, and relaxed it. r²SCAN at 500 eV (PAW, Γ point, dipole correction) then relaxed it for up to 12 steps, towards 0.12 eV/Å. Atoms tagged 0 stayed where the potentials put them, and those tagged 2 moved as one body. The undoped stacks' and crystalline oxides' values were calculated beforehand in the DFT code, with the same PAW files. A threshold shift is the vacuum step of a blank, which is the same stack with a layer of HfO₂, less this stack's.", "check_against_measurements": "This method missed its check: for six elements, differences between mean shifts were 0.32 V off, where 0.25 was allowed and predicting no change gives 0.44. That supports a large change's direction, and not its size. The other quantities are unchecked. No measured shift was compared for Ca. Measured with Sr alone, in other stacks: the most negative of five caps of unknown dose (Kirsch et al., Applied Physics Letters, 2008), whose shifts were 0.25 to 0.6 V in size (Sivasubramani et al., VLSI Symposium 2007).", "limits": "There is no silicon channel, gate metal or fixed charge, and the layer was put at the interface by hand. The potentials have no explicit long-range electrostatics. PET-MAD's energies favour large dipoles more than r²SCAN's do, so it probably exaggerates differences between layers. The slab's free faces can set its gap. The melt's height is fixed by an assumed volume for each oxide, which the added thickness mostly repeats.", "note": "This is one small glass. Its step scatters from glass to glass by 0.6 to 1.2 V, depending on the layer, so only the mean of many is a prediction. A state's shares are as the DFT code divides it among the atoms, and another division would give other shares.", "zero_of_the_shifts": "The blank only adds HfO₂ to HfO₂, which should shift nothing, yet its vacuum step lies 0.26 ± 0.05 V from that of the stack with no layer, for an unknown cause. So the zero of these shifts is unsure by about that much, and those from the blank were mostly more negative than the measured ones.", "threshold_shift_of_all_cells_V": {"mean": -1.085, "standard_error": 0.088, "cells": 127, "mean_from_the_stack_with_no_layer": -0.816}, "r2SCAN": {"vacuum_step_hafnia_less_silica_eV": -2.011, "slab_gap_eV": 3.38, "highest_filled_state_shares": {"Si": 0.04, "O": 0.94, "Hf": 0.0, "Sr": 0.0, "Ca": 0.02}, "lowest_empty_state_shares": {"Si": 0.0, "O": 0.39, "Hf": 0.61, "Sr": 0.0, "Ca": 0.0}, "threshold_shift_V": 0.317, "largest_force_left_eV_per_angstrom": 0.107, "dopants": {"Ca": {"effective_coordination_number": 4.14, "oxygen_bond_angstrom": 2.285, "share_of_its_oxygens_on_Si": 0.6, "share_of_its_oxygens_on_Hf": 0.4}, "Sr": {"effective_coordination_number": 4.91, "oxygen_bond_angstrom": 2.498, "share_of_its_oxygens_on_Si": 0.55, "share_of_its_oxygens_on_Hf": 0.5}}, "Si_O_Si_bridges": 43, "oxygens_on_one_Si": 10, "O_O_bonds": 0}, "structure_from_the_learned_potentials": {"cell_angstrom": [10.5, 10.5, 29.0], "elements": "Si O O O O O Si O O O O O Si Si O Si O O O Si O O O Si O Si Si Si O O Si Si O Si Si Si O O O Si Si O Si O O Si O O O O O Si O Si O O O O Si O Si O Si O O O O O O O O O O O O O O O Hf Hf O O O O O Hf Hf Hf Hf O O O O O O O Hf O Hf Hf O Hf O Hf Hf O O O O O Hf O O O O O O Hf O O O Hf O O Hf Hf O Hf O O Hf O Hf Hf O Hf O O O O O O Hf Hf Sr O O O Ca O Sr O Sr Sr Sr Sr O O Ca O", "tags": "1101111100111111100001001000011101100010000010000010101010100010111001111112221212212121112122112122222122211121121221121211111222122122111222111111111111111111", "positions_angstrom": [[10.168, 10.085, 13.631], [8.174, 6.946, 11.504], [5.498, 1.942, 7.752], [5.318, 8.067, 12.005], [0.901, 9.363, 14.327], [4.402, 7.073, 9.882], [1.429, 7.076, 10.632], [0.805, 4.998, 13.183], [8.62, 5.064, 6.652], [3.021, 6.167, 7.959], [1.837, 0.517, 10.859], [9.511, 4.629, 11.257], [5.038, 8.408, 10.377], [4.901, 1.822, 13.458], [4.485, 5.362, 11.986], [5.876, 4.52, 12.378], [4.15, 9.785, 10.473], [2.45, 4.68, 5.75], [6.457, 4.384, 7.981], [3.416, 8.642, 6.213], [3.221, 0.674, 7.392], [8.315, 5.787, 9.166], [1.993, 8.897, 7.009], [6.089, 3.212, 6.93], [9.28, 7.005, 13.922], [8.752, 9.887, 7.274], [2.376, 6.126, 6.444], [6.188, 8.374, 7.764], [5.011, 3.895, 5.926], [3.871, 1.796, 9.886], [0.593, 4.546, 11.683], [3.45, 0.624, 10.979], [9.232, 0.253, 5.975], [8.224, 5.502, 10.744], [9.325, 7.597, 12.449], [0.744, 7.982, 7.536], [3.233, 3.182, 7.745], [9.786, 8.64, 7.447], [1.06, 7.724, 9.191], [7.53, 5.58, 7.768], [8.826, 3.444, 6.554], [0.48, 1.343, 7.592], [0.002, 1.269, 6.033], [3.533, 9.895, 5.183], [1.463, 5.409, 10.554], [3.462, 3.5, 6.146], [7.404, 2.807, 6.082], [4.726, 8.61, 7.147], [8.807, 0.345, 8.594], [3.287, 2.171, 5.239], [5.539, 2.932, 12.428], [3.953, 1.818, 8.294], [0.073, 0.918, 12.745], [2.821, 0.724, 5.786], [1.235, 3.019, 11.693], [9.991, 2.781, 5.626], [5.868, 0.665, 14.015], [9.069, 2.975, 8.096], [4.122, 6.95, 12.406], [6.768, 6.92, 7.346], [9.789, 1.638, 8.653], [0.836, 6.633, 6.606], [0.681, 1.515, 11.384], [7.237, 9.408, 7.1], [2.658, 7.395, 11.714], [10.142, 1.782, 10.196], [9.136, 9.224, 12.625], [3.229, 7.18, 5.532], [1.272, 0.677, 5.272], [6.859, 4.705, 11.079], [3.755, 1.114, 12.48], [6.27, 8.736, 9.359], [8.864, 5.456, 20.153], [7.028, 5.315, 16.587], [8.932, 1.957, 20.203], [9.988, 5.466, 23.768], [1.931, 5.472, 23.807], [7.499, 3.724, 21.999], [2.313, 2.057, 18.253], [0.783, 0.216, 23.388], [1.166, 3.728, 18.085], [10.026, 3.716, 21.81], [1.932, 8.966, 23.807], [6.748, 9.398, 16.483], [4.733, 5.478, 23.749], [10.226, 0.152, 19.766], [3.364, 8.971, 22.273], [10.357, 3.856, 19.694], [1.939, 5.63, 17.767], [3.455, 9.008, 20.172], [4.734, 1.977, 23.751], [1.048, 1.094, 16.951], [10.025, 7.218, 21.811], [4.774, 7.223, 21.79], [8.802, 9.067, 20.154], [8.373, 7.306, 18.276], [8.616, 5.474, 22.295], [3.944, 7.006, 13.993], [8.616, 1.974, 22.295], [0.784, 7.219, 23.389], [7.502, 7.226, 21.999], [6.024, 0.226, 23.382], [4.733, 8.975, 23.747], [9.609, 1.4, 16.145], [0.785, 3.718, 23.39], [2.245, 0.218, 21.989], [4.773, 3.721, 21.794], [6.39, 0.62, 18.764], [0.55, 7.027, 17.546], [3.449, 5.458, 20.162], [6.026, 3.725, 23.382], [0.819, 5.647, 19.694], [5.796, 8.728, 19.24], [7.173, 5.476, 23.812], [3.774, 1.985, 20.053], [2.248, 3.721, 21.992], [9.989, 8.974, 23.767], [7.482, 9.177, 18.249], [9.03, 0.266, 18.087], [1.935, 1.967, 23.807], [9.122, 0.066, 14.785], [6.026, 7.226, 23.379], [6.518, 3.48, 19.075], [0.752, 9.046, 19.292], [4.41, 7.249, 19.594], [7.553, 5.358, 18.418], [8.996, 3.765, 18.201], [3.365, 1.97, 22.275], [7.176, 1.977, 23.817], [7.498, 0.227, 22.001], [4.676, 3.929, 19.636], [7.173, 8.977, 23.813], [3.364, 5.473, 22.275], [4.64, 0.053, 19.611], [2.245, 7.221, 21.988], [8.616, 8.976, 22.293], [0.978, 1.805, 19.742], [3.746, 3.591, 17.917], [7.698, 1.98, 16.567], [4.772, 0.224, 21.794], [9.993, 1.968, 23.763], [10.024, 0.214, 21.808], [10.111, 7.294, 19.468], [7.774, 2.078, 18.561], [1.87, 9.144, 17.129], [0.223, 7.435, 11.66], [4.237, 2.566, 14.746], [3.635, 0.405, 17.894], [3.848, 5.05, 9.496], [5.788, 5.812, 19.254], [1.799, 3.229, 14.511], [10.059, 2.926, 15.146], [4.798, 5.189, 15.591], [8.61, 4.85, 14.831], [6.92, 9.029, 14.085], [1.443, 7.004, 14.246], [3.403, 7.079, 17.889], [6.468, 5.044, 13.745], [5.643, 0.96, 16.258], [2.251, 5.259, 15.873]]}, "structure_after_r2SCAN": {"cell_angstrom": [10.5, 10.5, 29.0], "elements": "Si O O O O O Si O O O O O Si Si O Si O O O Si O O O Si O Si Si Si O O Si Si O Si Si Si O O O Si Si O Si O O Si O O O O O Si O Si O O O O Si O Si O Si O O O O O O O O O O O O O O O Hf Hf O O O O O Hf Hf Hf Hf O O O O O O O Hf O Hf Hf O Hf O Hf Hf O O O O O Hf O O O O O O Hf O O O Hf O O Hf Hf O Hf O O Hf O Hf Hf O Hf O O O O O O Hf Hf Sr O O O Ca O Sr O Sr Sr Sr Sr O O Ca O", "tags": "1101111100111111100001001000011101100010000010000010101010100010111001111112221212212121112122112122222122211121121221121211111222122122111222111111111111111111", "positions_angstrom": [[9.974, 10.259, 13.644], [8.12, 7.011, 11.487], [5.498, 1.942, 7.752], [5.277, 8.212, 11.986], [0.671, 9.592, 14.454], [4.357, 7.105, 9.977], [1.366, 7.159, 10.621], [0.94, 5.156, 13.106], [8.62, 5.064, 6.652], [3.021, 6.167, 7.959], [1.729, 0.553, 10.812], [9.519, 4.722, 11.274], [4.998, 8.482, 10.355], [4.655, 1.98, 13.361], [4.449, 5.464, 11.95], [5.798, 4.58, 12.367], [4.064, 9.827, 10.385], [2.45, 4.68, 5.75], [6.457, 4.384, 7.981], [3.416, 8.642, 6.213], [3.221, 0.674, 7.392], [8.292, 5.799, 9.177], [1.993, 8.897, 7.009], [6.089, 3.212, 6.93], [9.259, 7.086, 13.895], [8.752, 9.887, 7.274], [2.376, 6.126, 6.444], [6.188, 8.374, 7.764], [5.011, 3.895, 5.926], [3.819, 1.828, 9.879], [0.606, 4.63, 11.659], [3.342, 0.646, 10.921], [9.232, 0.253, 5.975], [8.207, 5.548, 10.764], [9.245, 7.696, 12.433], [0.744, 7.982, 7.536], [3.233, 3.182, 7.745], [9.786, 8.64, 7.447], [1.04, 7.779, 9.174], [7.53, 5.58, 7.768], [8.826, 3.444, 6.554], [0.48, 1.343, 7.592], [0.002, 1.269, 6.033], [3.533, 9.895, 5.183], [1.434, 5.499, 10.509], [3.462, 3.5, 6.146], [7.404, 2.807, 6.082], [4.726, 8.61, 7.147], [8.807, 0.345, 8.594], [3.287, 2.171, 5.239], [5.326, 3.029, 12.308], [3.953, 1.818, 8.294], [-0.014, 1.033, 12.743], [2.821, 0.724, 5.786], [1.201, 3.088, 11.66], [9.991, 2.781, 5.626], [5.648, 0.902, 14.005], [9.069, 2.975, 8.096], [4.078, 7.059, 12.299], [6.768, 6.92, 7.346], [9.789, 1.638, 8.653], [0.836, 6.633, 6.606], [0.622, 1.591, 11.377], [7.237, 9.408, 7.1], [2.581, 7.521, 11.686], [10.073, 1.838, 10.2], [9.026, 9.321, 12.638], [3.229, 7.18, 5.532], [1.272, 0.677, 5.272], [6.859, 4.74, 11.132], [3.604, 1.122, 12.426], [6.242, 8.749, 9.352], [8.264, 6.065, 20.053], [6.482, 6.036, 16.513], [8.312, 2.612, 20.053], [9.363, 6.116, 23.65], [1.306, 6.122, 23.689], [6.874, 4.374, 21.881], [1.74, 2.643, 18.221], [0.158, 0.866, 23.269], [0.578, 4.299, 18.007], [9.4, 4.366, 21.692], [1.307, 9.615, 23.689], [6.338, 9.88, 16.412], [4.107, 6.128, 23.63], [9.646, 0.766, 19.663], [2.738, 9.62, 22.154], [9.742, 4.454, 19.582], [1.475, 6.176, 17.754], [2.881, 9.655, 20.058], [4.109, 2.627, 23.632], [0.517, 1.641, 16.884], [9.4, 7.868, 21.693], [4.149, 7.872, 21.672], [8.199, 9.736, 20.058], [7.841, 7.918, 18.222], [7.991, 6.124, 22.177], [3.874, 7.142, 13.889], [7.99, 2.624, 22.176], [0.158, 7.868, 23.271], [6.876, 7.876, 21.881], [5.399, 0.876, 23.264], [4.108, 9.625, 23.628], [9.1, 1.774, 15.987], [0.159, 4.367, 23.271], [1.62, 0.868, 21.871], [4.148, 4.371, 21.676], [5.842, 1.24, 18.604], [0.042, 7.544, 17.52], [2.834, 6.089, 20.002], [5.4, 4.375, 23.264], [0.234, 6.208, 19.66], [5.226, 9.361, 19.143], [6.548, 6.125, 23.694], [3.177, 2.611, 19.957], [1.622, 4.371, 21.874], [9.363, 9.624, 23.648], [6.956, 9.78, 18.217], [8.485, 0.885, 17.97], [1.309, 2.617, 23.688], [8.852, 0.303, 14.7], [5.4, 7.875, 23.261], [5.911, 4.084, 18.847], [0.156, 9.65, 19.208], [3.843, 7.895, 19.489], [6.959, 6.005, 18.35], [8.409, 4.437, 18.032], [2.739, 2.62, 22.157], [6.55, 2.627, 23.699], [6.872, 0.877, 21.882], [4.115, 4.561, 19.536], [6.547, 9.627, 23.694], [2.738, 6.123, 22.156], [4.092, 0.682, 19.499], [1.619, 7.871, 21.869], [7.99, 9.626, 22.175], [0.388, 2.411, 19.683], [3.154, 4.194, 17.846], [7.224, 2.526, 16.358], [4.147, 0.874, 21.675], [9.367, 2.617, 23.645], [9.398, 0.864, 21.69], [9.58, 7.869, 19.37], [7.222, 2.715, 18.349], [1.34, 9.668, 17.01], [0.148, 7.568, 11.625], [3.91, 2.756, 14.596], [3.09, 1.018, 17.803], [3.779, 5.067, 9.525], [5.22, 6.422, 19.251], [1.472, 3.496, 14.668], [9.654, 3.246, 14.969], [4.46, 5.388, 15.444], [8.293, 5.217, 15.097], [6.681, 9.29, 14.08], [1.382, 7.272, 14.102], [2.852, 7.731, 17.798], [6.313, 5.032, 13.786], [5.166, 1.336, 16.151], [1.841, 5.705, 15.894]]}, "run_times": ["melt and quench of 2 cells with the learned potential PET-MAD, 64 runs (160 atoms): 2,532 to 5,174 s each on 4 vCPUs (AMD EPYC, Intel Xeon).", "r²SCAN relaxation, 127 runs (160 atoms): 103 to 1,049 s each on 16 vCPUs (AMD EPYC, Intel Xeon).", "HSE06 single point, 4 runs (160 atoms): 415 to 643 s each on 16 vCPUs (AMD EPYC)."]}